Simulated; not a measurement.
{"fragment": "RuO3", "formula": "RuO3", "covered_by": "N*, 6 in the cell, or 5.9 a nm²", "face": "Ru(0001)", "about": "Part of a network of reactions for the thermal atomic layer deposition of Ru on itself. The slab was cut from the crystal at rev-vdW-DF2's lattice (a = 2.711, c = 4.276 Å), and is 6.4 Å thick, with its lowest 50% of atoms held. In rev-vdW-DF2's tests of this slab with Cl, CO and an adatom, a finer k-mesh than the energies' moved an energy of adsorption by up to 0.01 eV (0.5%), a wider cell (where the site was the same) by 0.01 eV (0.6%), and more held layers by 0.07 eV (3.3%), where the percentages are of those energies' mean size.", "method": "Plane-wave PAW DFT in our DFT code. rev-vdW-DF2 made the structures and vibrations, from starts that learned potentials proposed, and r²SCAN+rVV10, optB88-vdW and RPBE are single points on those structures. optB88-vdW is close kin to rev-vdW-DF2, so their agreement shows little. RPBE has no dispersion, so it binds large fragments too weakly, to the slab and to each other. A star marks what is adsorbed. Energies are electronic, with no zero-point energy unless they say so. PET-MAD ran with D3 dispersion. The slab is Ru64, with its lowest 32 atoms held, in a cell of 1.02 nm² by 22.5 Å, with a dipole correction. Its k-mesh is 2×2 shifted for structures and 3×3 shifted for energies, which are extrapolated from a Gaussian smearing of 0.2 eV. Each energy had a search for lower electronic states. rev-vdW-DF2's also tested for a magnet, and the other methods have spin only where it found one. In a bond or a structure the slab's atoms are marked (s) and the layer's (l), and z is from the slab's highest atom under the layer alone. Atoms count as bonded within 1.22 times the sum of their covalent radii plus 0.1 Å, and hollows of different stacking aren't told apart. Wavenumbers are with the slab held still, so by the reduced mass the stretch of a bond to one of its atoms is too low, by up to about half where that atom is much the lighter. The layer is held still too, so the stretch of a heavy atom's bond to one of its light atoms can be several times too low. The layer's copies are spectators, and whatever the equation names is added to them. Every structure has that same count, which stay whole on the slab but are arranged anew, and its energy is taken against the layer alone, as its own search arranged it, which needn't be the lowest way. What is added can squeeze the spectators into the rest of a small cell, which can cost more than on a wide face at this coverage. Only a metal atom that is added, bare or in a complex, may bond to spectators, and not if one of its ligands is their like. Any other bond to one counts as another species, and so as another step. Whether such a layer would form, or last at a process's temperature, isn't tested here.", "the_layer_alone_in_rev-vdW-DF2": {"copies_by_their_bonds": {"N to 3 Ru": 6}}, "known_errors": ["Against 9 binding energies of H, O and small molecules on Ru, Rh and Ir, derived from measurements, the mean absolute error was 0.33 eV (29% of the mean size) in rev-vdW-DF2, 0.49 (43%) in r²SCAN+rVV10, 0.33 (29%) in optB88-vdW and 0.29 (25%) in RPBE. In rev-vdW-DF2, all of them were too strong. RPBE's error is mostly that of NH₃ and two alkanes, which it binds too weakly or not at all. In rev-vdW-DF2, 7 differences between them of over 0.2 eV (0.61 on average) were 25% off, and 100% had the right sign. So rev-vdW-DF2 missed our pass mark (0.2 eV and 25%, with differences under 50% off and 85% right in sign). Trends between faces are barely tested. No measured case had a halogen, a precursor or a large ligand, or was on Mo or a compound.", "In all 26 whole reactions that were checked against tabulated enthalpies (of metal halides, carbonyls and RuO₄), all four methods put the way from the gaseous precursor to the film too far uphill, by a mean 1.6 to 1.9 eV a molecule (47% to 57% of the mean size). Their spread doesn't show this error, and how it's shared among the steps is unknown.", "That check is of clean faces. Among spectators only two values were checked, water's binding among O on Ru and CO's barrier to burning among O on Rh (with 0.44 of a layer, against the measured 0.5), and the mean absolute error was 0.18 eV (20% of the mean size) in rev-vdW-DF2, 0.33 (37%) in r²SCAN+rVV10, 0.18 (21%) in optB88-vdW and 0.27 (30%) in RPBE. These are too few for a pass.", "A lower arrangement may exist. A fragment that is no step's reactant has seldom had such a start.", "Of 161 random states and tops on covered faces, a search twice as long from another seed found one lower by over 0.1 eV for 29 (18%), by 1.12 eV at most, and only a higher one for 25. It found one for 1 of the 2 that had none.", "In 14 random cases with no spin in the narrower cells, VASP's r²SCAN+rVV10 gave the saddles' heights over their two ends within 0.008 eV of this program's on average (1.0% of their mean size), and 0.04 eV at worst."], "search": "The learned potential PET-MAD relaxed 56 starts, and then 32 changes to the lowest. Some were set aside, as it broke up (2 starts). Another learned potential relaxed the lowest again. DFT relaxed 6 of the proposed structures. The given state is from one that was taken from the path of a step.", "reaction": "RuO3(g) → RuO3*", "its_energy_eV": {"covered": {"rev-vdW-DF2": -3.55, "r²SCAN+rVV10": -4.06, "optB88-vdW": -3.5, "RPBE": -2.16, "range": "1.90 eV, 57% of their mean size (0.56 eV without RPBE)", "signs": "agree"}, "clean": {"rev-vdW-DF2": -4.93, "r²SCAN+rVV10": -5.59, "optB88-vdW": -4.88, "RPBE": -3.56}}, "rise_from_the_clean_face_eV": {"rev-vdW-DF2": 1.38, "r²SCAN+rVV10": 1.54, "optB88-vdW": 1.37, "RPBE": 1.4, "range": "0.17 eV, 12% of their mean size (0.17 eV without RPBE)", "signs": "agree"}, "in_rev-vdW-DF2": {"bonded": "Ru to 3 Ru; O to 2 Ru; O to 1 Ru", "bonded_on_the_clean_face": "Ru to 3 Ru; O to 1 Ru (×3)", "bonds_to_the_slab_Å": {"Ru1–Ru(s)": [2.54, 2.68, 2.83], "O2–Ru(s)": [1.99, 2.23], "O4–Ru(s)": [1.96]}, "own_bonds_Å": {"Ru1–O2": 1.95, "Ru1–O3": 1.67, "Ru1–O4": 1.84}, "bader_charge_e": -0.83, "bader_charges_e": {"Ru1": 1.36, "O2": -0.82, "O3": -0.61, "O4": -0.76}, "work_function_eV": {"the_layer_alone": 5.84, "with_it": 6.13}, "wavenumbers_cm-1": "82 88 136 159 204 224 262 409 449 543 636 939", "to_the_nearest_spectators_Å": ["O2–N(l) 3.03", "O2–N(l) 3.10", "O4–N(l) 3.13"], "structure_Å": "Ru1 0.00 0.00 2.09; O2 1.13 1.49 1.56; O3 -1.13 0.05 3.33; O4 1.35 -1.23 1.84; Ru(s) -1.30 -0.98 -0.04; Ru(s) 1.45 -1.04 -0.11; Ru(s) 0.04 1.30 -0.10; Ru(s) 2.70 1.31 -0.02; N(l) 4.03 2.22 1.06; N(l) 0.08 4.34 0.99; N(l) 4.01 -2.65 1.02"}, "run_times": ["a search for a fragment's layers with the learned potential PET-MAD (84 atoms): 798 s on 16 vCPUs (AMD EPYC).", "anneals by molecular dynamics, and relaxations with a learned potential, and not DFT (70 atoms): 89 s on one shared H100.", "relaxations with a learned potential, and not DFT, 2 runs (70 to 74 atoms): 1 s each on one shared H100.", "rev-vdW-DF2 relaxation of a slab in our DFT code, 10 runs (70 to 74 atoms): 25 to 307 s each on 16 vCPUs (AMD EPYC, Intel Xeon).", "rev-vdW-DF2 single point on a slab in our DFT code, with a search for lower electronic states, 3 runs (70 to 74 atoms): 19 to 290 s each on 16 vCPUs (AMD EPYC).", "a search for a fragment's poses with the learned potential PET-MAD (68 atoms): 134 s on 16 vCPUs (AMD EPYC).", "a search for a fragment's poses among spectators with the learned potential PET-MAD (74 atoms): 208 s on 16 vCPUs (Intel Xeon).", "r²SCAN+rVV10 single point on a slab in our DFT code, with a search for lower electronic states, 2 runs (70 to 74 atoms): 133 to 291 s each on 16 vCPUs (AMD EPYC).", "optB88-vdW single point on a slab in our DFT code, with a search for lower electronic states, 2 runs (70 to 74 atoms): 35 to 134 s each on 16 vCPUs (AMD EPYC, Intel Xeon).", "RPBE single point on a slab in our DFT code, with a search for lower electronic states, 2 runs (70 to 74 atoms): 33 to 57 s each on 16 vCPUs (AMD EPYC).", "rev-vdW-DF2 force constants of an adsorbate by finite differences in our DFT code (74 atoms): 667 s on 16 vCPUs (Intel Xeon)."]}